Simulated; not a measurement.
{"material": "amorphous Zn₆₇Ga₃₃ oxide", "nominal_atomic_percent": {"Ga": 15.24, "O": 53.81, "Zn": 30.95}, "how_its_cells_were_made": "The learned potential PET-MAD-S 1.6 cooled 6 melts of about 102 atoms (starting temperature 3000 to 3300 K) at 67 to 73 K/ps, with its pressure corrected to DFT's, to 45% of their starting temperature, and then to 300 K in a few ps. VASP, in r²SCAN+rVV10 without spin, then relaxed each glass's atoms and volume at 0 K. Springs kept the hot anions from pairing. So fast a quench leaves more disorder than a real glass has, and the composition may really crystallise or unmix.", "cell": "Number 1 of 6. One cell's values scatter about the glass's.", "atoms_in_the_cell": {"Ga": 16, "O": 56, "Zn": 32}, "structure": {"method": "A learned potential's quench, last relaxed in r²SCAN+rVV10 by our DFT code.", "cubic_cell_side_angstrom": 10.71, "positions_angstrom": {"Ga": [[6.65, 5.21, 0.24], [3.06, 4.54, 9.17], [1.89, 4.97, 2.91], [8.1, 9.26, 10.64], [8.3, 5.36, 6.34], [2.22, 7.38, 5.44], [7.27, 2.16, 6.51], [2.65, 8.16, 2.56], [5.79, 5.41, 7.92], [1.48, 6.64, 0.37], [9.24, 3.32, 8.64], [0.55, 9.21, 10.11], [7.69, 1.53, 3.54], [4.41, 8.3, 7.1], [5.88, 10.47, 8.56], [1.56, 10.07, 7.26]], "O": [[1.72, 0.04, 10.33], [5.94, 5.07, 3.46], [8.17, 5.04, 1.39], [9.05, 5.49, 4.66], [10.44, 1.86, 8.59], [6.89, 9.71, 1.24], [9.59, 8.12, 2.89], [0.65, 5.48, 1.56], [7.14, 5.21, 9.19], [2.59, 0.89, 7.66], [3.71, 3.31, 5.58], [0.46, 7.36, 9.65], [3.5, 0.79, 4.69], [5.52, 6.65, 0.71], [1.78, 8.62, 4.09], [4.67, 4.03, 8.38], [6.88, 7.66, 3.24], [8.8, 8.86, 5.57], [9.2, 0.27, 3.38], [3.41, 3.88, 2.52], [7.64, 9.99, 9.01], [6.45, 5.48, 6.17], [1.15, 0.29, 2.58], [1.88, 5.69, 4.63], [8.4, 0.7, 6.54], [3.02, 6.04, 10.29], [2.59, 8.64, 6.95], [7.89, 2.3, 9.45], [10.03, 4.71, 9.51], [4.19, 7.38, 5.44], [3.02, 6.45, 2.28], [4.08, 9.27, 2.29], [1.11, 3.25, 3.53], [0.72, 0.28, 5.85], [8.26, 7.46, 0.09], [4.11, 1.19, 1.85], [0.46, 7.32, 6.17], [0.42, 3.63, 6.4], [1.51, 8.44, 1.07], [5.82, 1.55, 7.46], [5.02, 6.99, 8.21], [7.13, 1.82, 1.83], [5.62, 9.66, 6.87], [2.55, 3.01, 10.12], [6.7, 2.57, 4.83], [5.2, 0.97, 9.9], [2.15, 5.29, 7.78], [0.0, 9.69, 8.27], [9.03, 2.94, 3.52], [5.49, 3.81, 0.4], [9.1, 6.51, 7.54], [9.79, 9.95, 0.3], [8.34, 3.62, 7.03], [6.62, 10.64, 4.06], [10.28, 2.44, 0.81], [4.38, 9.3, 9.17]], "Zn": [[5.89, 2.76, 9.35], [10.31, 3.82, 4.72], [7.15, 9.85, 5.83], [3.83, 2.89, 0.9], [8.4, 6.92, 1.98], [2.2, 4.43, 6.08], [5.76, 6.75, 4.54], [8.84, 6.31, 9.45], [4.11, 1.57, 6.46], [1.88, 10.54, 4.34], [10.52, 9.64, 2.16], [7.79, 4.44, 3.29], [4.8, 0.04, 3.49], [7.9, 9.35, 3.17], [10.02, 4.39, 0.77], [0.93, 1.93, 10.19], [8.44, 2.01, 0.55], [9.11, 0.43, 8.41], [5.33, 3.98, 4.9], [5.69, 8.24, 1.79], [9.67, 10.63, 5.22], [2.66, 0.02, 1.37], [10.64, 1.9, 2.68], [5.83, 0.67, 1.01], [4.37, 7.46, 9.96], [9.96, 7.32, 4.61], [9.77, 8.33, 7.16], [4.63, 5.35, 2.0], [2.97, 2.51, 3.85], [3.4, 0.33, 9.4], [0.49, 6.16, 7.94], [0.95, 1.98, 7.02]]}}, "density": {"method": "The volume that VASP's r²SCAN+rVV10 gave after the learned potential's quench.", "known_error": "It was 4% from the measured density (root mean square) in 45 oxide glasses and dense films.", "g_per_cm3": 5.55}, "thermal_conductivity": {"method": "Calculated by the harmonic theory of Allen and Feldman, in r²SCAN+rVV10 without spin, by our plane-wave PAW DFT code. That relaxed the cell's atoms again at its volume, to 0.003 eV/Å, and found its force constants by perturbation theory, at 500 eV and Γ. They were interpolated to 4×4×4 wavevectors, with the long-ranged forces of the Born charges. A mode's diffusivity sums its couplings to the others by the heat flux, and we gave that sum's delta function a Gaussian's standard deviation of 0.93 meV, which is four spacings of the lower half of the modes. The modes have Bose–Einstein statistics, and the structure is frozen at every temperature. Anharmonicity, the long free paths of sound waves, any electrons' heat and a film's interfaces are left out.", "known_error": "It usually reads low, and it failed its check on films. For about 55 bulk oxide glasses at room temperature, it gave a median 0.8 of the measured value, and 0.65 to 1.1 for eight in ten. About a quarter of those were measured as diffusivities, which we multiplied by our own heat capacities. For 19 oxide and nitride films the median was 0.8 too, but that range was 0.5 to 1.6, and it predicted the changes between one laboratory's films no better than assuming none. In–Zn and In–Ga–Zn oxides read 0.45 to 0.75, and no oxide of Hf or Zr could be checked. Other temperatures are nearly unchecked, and the cold values can be much lower still, as Si₃N₄'s was at 100 K.", "at_300_k_w_per_m_k": 0.859, "along_x_y_and_z_at_300_k_w_per_m_k": [0.861, 0.87, 0.846], "by_temperature_w_per_m_k": {"100 K": 0.52, "150 K": 0.663, "200 K": 0.755, "250 K": 0.817, "300 K": 0.859, "400 K": 0.91, "500 K": 0.937, "600 K": 0.953}}, "dielectric_response": {"method": "Perturbation theory in r²SCAN+rVV10 by our DFT code, on a shifted 2×2×2 mesh, with the ions' part from the harmonic modes at Γ. One soft mode can dominate that part in a cell.", "known_error": "These weren't themselves checked against measurements. In 356 oxide cells both constants were a median 2% above those of a method in VASP, whose static constant erred by about 25% against measured oxides. That one was 1.6 to 1.8 times too high for five of nine films with much La or Zr, and only 0.4 to 0.6 of the four highest measured constants, those of Nb₂O₅, SrTa₂O₆, LaLuO₃ and a bismuth borate.", "electronic_dielectric_constant": 4.01, "static_dielectric_constant": 13.4, "mean_born_charges_e": {"Ga": 2.89, "O": -2.04, "Zn": 2.12}}, "run_times": ["r²SCAN+rVV10 relaxation, perturbation theory with a field and Allen–Feldman sums in our DFT code (104 atoms): 665 s on 16 vCPUs (AMD EPYC)."]}